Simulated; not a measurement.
{"formula": "SrRuO4F", "space_group": "C2/m", "property": "electric field gradients and quadrupole couplings", "method": {"name": "r²SCAN", "program": "dft", "known_error": "In our tests on 74 crystals, none a known magnet or with a U, 83 quadrupole couplings lay typically 10% from the measured ones, but small ones can be far off, and in four salts with nearly degenerate d orbitals Fe's Mössbauer splittings were mostly 1.6 to 3 times too large."}, "notes": ["The gradients are for atoms at rest. Vzz is the tensor's principal value of largest size. A coupling is the size of eQVzz/h, for the isotope's tabulated quadrupole moment Q (Stone, IAEA, INDC(NDS)-0833, 2021). A site's number counts its element's sites in the structure's order.", "The gradients are those of the magnetic state, whose order, uneven filling of the orbitals or slight distortion can give a site a gradient or an asymmetry that the structure's symmetry forbids. Where it makes a site's atoms differ, the largest is given. An NQR line leaves out the hyperfine field of that order, which would split it.", "The remaining notes are on the crystal's structure and ground state.", "r²SCAN can choose the wrong magnetic order, or give one to a crystal that really has none."], "caution": "Some of these results are doubtful; see the notes after them.", "values": {"sites": {"Sr": {"Vzz_1e21_V_per_m2": -4.62, "asymmetry": 0.1, "isotope": "87Sr", "quadrupole_coupling_size_MHz": 34.0, "highest_NQR_line_MHz": 5.67}, "Ru": {"Vzz_1e21_V_per_m2": 11.5, "asymmetry": 0.21, "isotope": "101Ru", "quadrupole_coupling_size_MHz": 128, "highest_NQR_line_MHz": 38.1}, "O1": {"Vzz_1e21_V_per_m2": 5.86, "asymmetry": 0.84, "Vzz_axis": "towards a neighbouring Ru", "isotope": "17O", "quadrupole_coupling_size_MHz": 3.63, "highest_NQR_line_MHz": 0.985}, "O2": {"Vzz_1e21_V_per_m2": -8.22, "asymmetry": 0.79, "Vzz_axis": "along b", "isotope": "17O", "quadrupole_coupling_size_MHz": 5.09, "highest_NQR_line_MHz": 1.39}, "O3": {"Vzz_1e21_V_per_m2": 8.75, "asymmetry": 0.96, "Vzz_axis": "towards a neighbouring Ru", "isotope": "17O", "quadrupole_coupling_size_MHz": 5.42, "highest_NQR_line_MHz": 1.44}, "F": {"Vzz_1e21_V_per_m2": 6.22, "asymmetry": 0.38}}}, "structure": {"cell": {"a": 8.531, "b": 7.898, "c": 7.286, "beta": 99.05}, "sites": [["Sr", "4i", 0.1995, 0, 0.1509], ["Ru", "4i", 0.3238, 0, 0.7306], ["O", "4i", 0.2156, 0, 0.5131], ["O", "4i", 0.4826, 0, 0.3159], ["O", "8j", 0.1681, 0.3215, 0.128], ["F", "4i", 0.0748, 0, 0.8254]], "relaxed_in": "r²SCAN", "starting_structure": "a calculated one from the Alexandria database"}, "ground_state": {"method": "r²SCAN", "program": "dft", "energy_above_hull_meV_per_atom": 147, "magnetic_order": "antiferromagnetic"}, "notes_on_the_results": {"notes": ["By Löwdin's projections, O1's p orbital along the axis of Vzz holds 1.43 electrons, and the two across it 1.60 each on average; O2's p orbital along the axis of Vzz holds 1.70 electrons, and the two across it 1.48 each on average; O3's p orbital along the axis of Vzz holds 1.41 electrons, and the two across it 1.65 each on average. These counts move charge from anions to cations, so they compare only between sites with like neighbours, and to about 0.03 electron. In our tests such counts followed large changes of a gradient, but not always those of about 10%.", "Where the asymmetry is near 1, Vzz's sign and axis say little.", "The remaining notes are on the crystal's structure and ground state.", "The crystal's relaxation moved far from the starting structure.", "Against the structure on which the magnetic orders were first compared, the lowest one's relaxation strains the crystal by up to 1.4% and shifts atoms by up to 0.09 Å.", "Without a U, the gap in r²SCAN of a compound with moments on an open d shell can be several times too narrow.", "The ground state leaves out spin–orbit coupling, which is strong on Ru, and can change or remove the moments, and with them the order and any gap."]}, "run_times": {"this_property": ["r²SCAN single point with electric field gradients (28 atoms, 96 k-points, spin-polarised): 48 s on 16 vCPUs (AMD EPYC).", "r²SCAN single point (28 atoms, 96 k-points, spin-polarised): 69 s on 16 vCPUs (AMD EPYC).", "Together these used 31 vCPU-minutes."]}}